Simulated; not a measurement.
{"formula": "Y4RhIn3", "space_group": "P4/mmm", "property": "Bader charges", "method": {"name": "r²SCAN, with Bader's analysis of the density", "program": "our DFT code", "known_error": "In our tests on over 100 crystals, our DFT code's and VASP's mean charges of an element differed by 0.01 e in the median, and by about 0.3 e at most, in perchlorates, where our DFT code's match a calculation with all the electrons."}, "notes": ["Sites are numbered by element in the order of the structure's list, and are given only where an element's atoms differ by 0.05 e or more.", "A Bader charge is not an oxidation state: in a salt it's usually smaller, and in an alloy it also counts how the atoms share the space.", "Our own script averages the atoms' charges, and gives any maximum of the density on a bond between two like atoms of a non-metal or metalloid to those atoms.", "Electrons between the atoms, as in an electride, count as an atom's unless the density has a maximum there."], "caution": "The crystal's structure or ground state is in some doubt; see the notes after the results.", "structure": {"cell": {"a": 3.462, "c": 16.586}, "sites": [["Y", "2g", 0, 0, 0.101], ["Y", "2g", 0, 0, 0.3678], ["Rh", "1c", 0.5, 0.5, 0], ["In", "1d", 0.5, 0.5, 0.5], ["In", "2h", 0.5, 0.5, 0.237]], "relaxed_in": "r²SCAN", "starting_structure": "a calculated one from the Alexandria database"}, "values": {"mean_charges_e": {"Y": 1.45, "Rh": -1.9, "In": -1.31}, "charges_of_unlike_sites_e": {"Y1": 1.55, "Y2": 1.36, "In1": -1.35, "In2": -1.29}, "mean_basin_volumes_Å3": {"Y": 17.5, "Rh": 27.8, "In": 33.7}}, "ground_state": {"method": "r²SCAN", "program": "our DFT code", "energy_above_hull_meV_per_atom": 50, "magnetic_order": "antiferromagnetic", "kind_of_order_is_decided_in_this_method": false}, "notes_on_the_results": {"notes": ["The remaining notes are on the crystal's structure and ground state.", "The magnetic order is undecided, since the lowest states are too close to rank with confidence. DFT often gives a metal weak moments that the real one lacks, so this one's may not be real."]}, "run_times": {"this_property": ["Our DFT code, r²SCAN single point with Bader charges (8 atoms, 484 k-points, spin-polarised): 2.0 min on 4 vCPUs (AMD EPYC)."]}}